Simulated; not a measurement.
{"material": "amorphous Si₅₅K₃₀B₁₅ oxide", "nominal_atomic_percent": {"B": 6.06, "K": 12.12, "O": 59.6, "Si": 22.22}, "how_its_cells_were_made": "The learned potential PET-MAD-S 1.6 cooled 6 melts of about 99 atoms (starting temperature 4200 to 4500 K) at 120 K/ps, with its pressure corrected to DFT's, to 45% of their starting temperature, and then to 300 K in a few ps. VASP, in r²SCAN+rVV10 without spin, then relaxed each glass's atoms and volume at 0 K. Springs kept the hot anions from pairing. So fast a quench leaves more disorder than a real glass has, and the composition may really crystallise or unmix.", "caution": "Some of these results are doubtful; see the notes after them.", "cells": 6, "density": {"method": "The volume that VASP's r²SCAN+rVV10 gave after the learned potential's quench.", "known_error": "It was 4% from the measured density (root mean square) in 45 oxide glasses and dense films.", "g_per_cm3": 2.27}, "thermal_conductivity": {"method": "Calculated by the harmonic theory of Allen and Feldman, in r²SCAN+rVV10 without spin, by our plane-wave PAW DFT code. That relaxed each cell's atoms again at its volume, to 0.003 eV/Å, and found its force constants by perturbation theory, at 500 eV and Γ. They were interpolated to 4×4×4 wavevectors, with the long-ranged forces of the Born charges. A mode's diffusivity sums its couplings to the others by the heat flux, and we gave that sum's delta function a Gaussian's standard deviation of 1.3 to 1.4 meV, which is four spacings of the lower half of the modes. The modes have Bose–Einstein statistics, and the structure is frozen at every temperature. Anharmonicity, the long free paths of sound waves, any electrons' heat and a film's interfaces are left out.", "known_error": "It usually reads low, and it failed its check on films. For about 55 bulk oxide glasses at room temperature, it gave a median 0.8 of the measured value, and 0.65 to 1.1 for eight in ten. About a quarter of those were measured as diffusivities, which we multiplied by our own heat capacities. For 19 oxide and nitride films the median was 0.8 too, but that range was 0.5 to 1.6, and it predicted the changes between one laboratory's films no better than assuming none. In–Zn and In–Ga–Zn oxides read 0.45 to 0.75, and no oxide of Hf or Zr could be checked. Other temperatures are nearly unchecked, and the cold values can be much lower still, as Si₃N₄'s was at 100 K.", "numerical_tests": "In tests on three to fourteen oxide cells each, other k-points, a higher cutoff or HSE06 moved the value at 300 K by under 2%. Twice the atoms moved Al₂O₃'s by 2%, and SiO₂'s by −1 ± 8%. VASP's force constants, with our own sum, agreed within 3% in two cells.", "cautions": ["Some of these results are doubtful; see the notes after them."], "at_300_k_w_per_m_k": 0.574, "its_standard_error_over_the_cells": 0.02, "by_cell_at_300_k_w_per_m_k": {"1": 0.541, "2": 0.565, "3": 0.594, "4": 0.679, "5": 0.515, "6": 0.551}, "thermal_diffusivity_at_300_k_mm2_per_s": 0.338, "by_temperature_w_per_m_k": {"100 K": 0.328, "150 K": 0.423, "200 K": 0.489, "250 K": 0.537, "300 K": 0.574, "400 K": 0.627, "500 K": 0.661, "600 K": 0.683}, "notes_on_the_results": {"cautions": ["In cell 5, some interpolated modes away from Γ are imaginary, and are left out.", "Cell 5: It had an imaginary mode of 5.1 cm⁻¹ at Γ, and was pushed along that and relaxed again."]}}, "minimum_thermal_conductivity": {"method": "Cahill and Pohl's formula, for comparison, with the speeds of sound from Voigt's averages of VASP's r²SCAN+rVV10 elastic constants. For those a learned potential proposed how the ions follow a strain.", "known_error": "For about 75 oxides and nitrides, the value at 300 K was a median 1.0 times the measured one, and 0.7 to 1.6 for eight in ten. Such cells' Young's moduli average about a fifth under the measured ones, so the speeds are probably a tenth low.", "longitudinal_and_transverse_speeds_km_per_s": [4.43, 2.58], "at_300_k_w_per_m_k": 0.79, "at_high_temperature_w_per_m_k": 0.86}, "thermodynamics": {"method": "Our harmonic sums over the same r²SCAN+rVV10 modes of our DFT code, at constant volume.", "known_error": "They weren't checked against measurements. They leave out anharmonicity, expansion, the glass transition and the configurational entropy.", "heat_capacity_j_per_g_k": {"100 K": 0.336, "150 K": 0.471, "200 K": 0.581, "250 K": 0.672, "300 K": 0.748, "400 K": 0.866, "500 K": 0.946, "600 K": 1.0}, "vibrational_entropy_at_300_k_j_per_k_and_mole_of_atoms": 18.0, "zero_point_energy_mev_per_atom": 95.1}, "vibrations": {"method": "Our sums over the same harmonic r²SCAN+rVV10 modes and Allen–Feldman diffusivities of our DFT code, with the cells pooled. A participation ratio is 1 where all atoms share a mode's energy equally.", "known_error": "They weren't checked against measurements. In four cells of various glasses, VASP's wavenumbers agreed within about 5 cm⁻¹ (root mean square). So small a cell describes the lowest band poorly, and overstates a localised mode's participation ratio.", "columns": ["per cent of the modes", "their mean diffusivity in mm²/s", "per cent of the conductivity at 300 K", "their mean participation ratio at Γ", "per cent of the infrared intensity at Γ, by the Born charges of every cell"], "by_wavenumber_per_cm": {"0 to 100": [11.6, 0.523, 27.8, 0.23, 0.7], "100 to 200": [15.9, 0.41, 29.1, 0.29, 2.1], "200 to 300": [10.9, 0.312, 14.2, 0.38, 1.5], "300 to 400": [10.3, 0.307, 11.7, 0.4, 3.2], "400 to 500": [9.6, 0.257, 8.0, 0.4, 7.1], "500 to 600": [5.3, 0.14, 2.0, 0.27, 2.6], "600 to 700": [5.5, 0.185, 2.2, 0.24, 2.9], "700 to 800": [6.1, 0.2, 2.1, 0.26, 7.3], "800 to 900": [4.0, 0.098, 0.6, 0.15, 6.4], "900 to 1000": [5.1, 0.08, 0.4, 0.12, 15.2], "1000 to 1100": [6.7, 0.188, 1.0, 0.18, 25.0], "1100 to 1200": [5.8, 0.209, 0.7, 0.16, 13.1], "1200 to 1300": [1.1, 0.139, 0.1, 0.06, 3.9], "1300 to 1400": [0.8, 0.053, 0.0, 0.03, 3.6], "1400 to 1500": [0.8, 0.073, 0.0, 0.03, 3.0], "1500 to 1600": [0.3, 0.034, 0.0, 0.02, 1.3], "1900 to 2000": [0.1, 0.012, 0.0, 0.02, 0.3], "2000 to 2100": [0.1, 0.013, 0.0, 0.02, 0.6]}}, "dielectric_response": {"method": "Perturbation theory in r²SCAN+rVV10 by our DFT code, on a shifted 2×2×2 mesh, with the ions' part from the harmonic modes at Γ. One soft mode can dominate that part in a cell, so these are medians over every cell.", "known_error": "These weren't themselves checked against measurements. In 356 oxide cells both constants were a median 2% above those of a method in VASP, whose static constant erred by about 25% against measured oxides. That one was 1.6 to 1.8 times too high for five of nine films with much La or Zr, and only 0.4 to 0.6 of the four highest measured constants, those of Nb₂O₅, SrTa₂O₆, LaLuO₃ and a bismuth borate.", "electronic_dielectric_constant": 2.21, "static_dielectric_constant": 5.84, "mean_born_charges_e": {"B": 2.1, "K": 1.18, "O": -1.58, "Si": 3.02}}, "notes_on_the_results": {"caution": ["In these cells, as last relaxed in r²SCAN+rVV10 by our DFT code, boron has only two neighbours within 2 Å at 3 of 36 sites. The learned potential's fast quench often leaves such atoms, which a real glass needn't have. In r²SCAN+rVV10, cells with them typically have a harmonic mode at 1,800 to 2,100 cm⁻¹, which cells without them lack."]}, "run_times": ["r²SCAN+rVV10 relaxation, perturbation theory with a field and Allen–Feldman sums in our DFT code, 6 runs (99 atoms): 381 to 1,086 s each on 16 vCPUs (AMD EPYC)."]}